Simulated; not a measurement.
{"formula": "Bi4GeTe7", "space_group": "P-3m1", "property": "relaxed structure and ground state", "method": {"name": "BEEF-vdW", "program": "VASP 6.6.1", "in_general": "The crystal is relaxed with density functional theory in VASP, a plane-wave PAW code, using BEEF-vdW, a nonlocal van der Waals functional that was trained on molecules, solids and surfaces, with spin. DFT starts from a learned potential's guess (PET-MAD or PET-OMat) where that lies near the starting structure, and from the starting structure too where the guess goes far. A few collinear magnetic orders are tried wherever a moment survives, and the relaxation keeps the starting symmetry unless such an order lowers it. All this is at 0 K, for perfectly ordered crystals, without zero-point energy, spin–orbit coupling or a Hubbard U. VASP gives the energies, forces and stresses, and our own optimiser moves the atoms and the cell, with the stress corrected for the finite cutoff.", "caveats": ["Spin–orbit coupling, which is left out, may narrow or close this gap. In our tests on 266 insulators with bismuth, pooled over methods from PBE and r²SCAN to hybrids and G₀W₀, it took 0.45 eV off the gap in the median, and up to 1.7.", "The real crystal has Ge and Bi partly mixed. This is an ordered model of it."]}, "structure": {"cell": {"a": 4.452, "c": 25.153}, "sites": [["Bi", "2d", "1/3", "2/3", 0.1515], ["Bi", "2d", "1/3", "2/3", 0.4167], ["Ge", "1a", 0, 0, 0], ["Te", "1b", 0, 0, 0.5], ["Te", "2c", 0, 0, 0.2207], ["Te", "2d", "1/3", "2/3", 0.6526], ["Te", "2d", "1/3", "2/3", 0.9328]], "relaxed_in": "BEEF-vdW", "starting_structure": "a calculated one from the Materials Project", "before_relaxation": {"space_group": "P-3m1", "cell": {"a": 4.383, "c": 24.914}, "sites": [["Bi", "2d", "1/3", "2/3", 0.1505], ["Bi", "2d", "1/3", "2/3", 0.4173], ["Ge", "1a", 0, 0, 0], ["Te", "1b", 0, 0, 0.5], ["Te", "2c", 0, 0, 0.2199], ["Te", "2d", "1/3", "2/3", 0.652], ["Te", "2d", "1/3", "2/3", 0.9335]]}}, "values": {"volume_Å3_per_atom": 35.99, "density_g_per_cm3": 6.93, "formation_energy_eV_per_atom": -0.207, "band_gap_eV": 0.71, "least_direct_gap_eV": 0.71, "magnetic_order": "none"}, "notes_on_the_results": {"notes": ["Relaxed Bi₄GeTe₇: space group P-3m1, 12 atoms in the primitive cell, 35.99 Å³ per atom, 6.93 g/cm³", "Neighbours: Bi1 and Bi2 have 6 Te at 3.10 to 3.33 Å [BiTe₆ octahedron, angles 84 to 92°]. Ge has 6 Te at 3.08 Å [GeTe₆ octahedron]. Te1 has 6 Bi at 3.32 Å. Te2 and Te3 have 3 Bi at 3.10 to 3.11 Å. Te4 has 3 Ge at 3.08 Å and 3 Bi at 3.33 Å.", "The strongest bonds, judged by their lengths, form layers, and the shortest contact between those is Te–Te at 4.10 Å.", "Formation energy: −0.207 eV per atom, from rhombohedral Bi (space group R-3m), Ge (space group Fd-3m) and trigonal Te (space group P3_121).", "Magnetism: no moments survive from a start with parallel spins.", "Band gap (BEEF-vdW): 0.71 eV, direct, at A. Spin–orbit coupling, which is left out, may narrow or close this gap. In our tests on 266 insulators with bismuth, pooled over methods from PBE and r²SCAN to hybrids and G₀W₀, it took 0.45 eV off the gap in the median, and up to 1.7."]}, "run_times": {"this_calculation": ["VASP, BEEF-vdW single point (12 atoms, 16 k-points, spin-polarised, light settings): 1.9 min on 16 vCPUs (AMD EPYC).", "The learned potential PET-OMat, finite-difference Hessian to precondition DFT's relaxation, 2 runs (12 atoms): 7 to 8 s each on 4 vCPUs (AMD EPYC).", "VASP, BEEF-vdW relaxation, 2 runs (12 atoms): 5.1 min (98 k-points, 3 steps) and 5.3 min (27 k-points, 5 steps) on 16 vCPUs (Intel Xeon).", "VASP, BEEF-vdW single point with band energies (12 atoms, 98 k-points, bands at 42 k-points): 4.0 min on 16 vCPUs (AMD EPYC).", "Together these used 4.4 vCPU-hours."]}}